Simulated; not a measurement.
{"formula": "Sr3Si4P6", "space_group": "P2_1/m", "property": "spin–orbit splittings at the band edges", "method": {"name": "r²SCAN with spin–orbit coupling", "program": "dft", "known_error": "In our tests on 11 semiconductors with no atom heavier than tellurium, r²SCAN's split-off energies were typically 5% under the measured ones (in Carrier and Wei, arXiv:cond-mat/0403409), while its gaps are usually too narrow, and its spin splittings have had only one test against measurement (Sakano et al., arXiv:1205.3005)."}, "notes": ["The bands, and so the gap, were made self-consistent with spin–orbit coupling, with no atom moved.", "The crystal has an inversion, which with time reversal keeps every level twofold, so no band's spins are split.", "Coordinates of k are in the reciprocal axes of the conventional cell."], "structure": {"cell": {"a": 7.423, "b": 7.205, "c": 11.153, "beta": 99.62}, "sites": [["Sr", "2e", 0.0025, 0.25, 0.0119], ["Sr", "2e", 0.4143, 0.25, 0.6546], ["Sr", "2e", 0.9087, 0.25, 0.6413], ["Si", "2e", 0.3217, 0.25, 0.3054], ["Si", "2e", 0.8312, 0.25, 0.3061], ["Si", "4f", 0.4765, 0.5773, 0.9067], ["P", "2e", 0.1083, 0.25, 0.428], ["P", "2e", 0.6049, 0.25, 0.4237], ["P", "4f", 0.1957, 0.0011, 0.8151], ["P", "4f", 0.2879, 0.5009, 0.1842]], "relaxed_in": "r²SCAN", "starting_structure": "a guess, made by putting other elements into another crystal's structure, and relaxing or resizing it with learned potentials"}, "values": {"r²SCAN_gap_without_the_coupling_eV": 0.8, "r²SCAN_gap_with_the_coupling_eV": 0.8, "valence_top_at": "zone-boundary point k = (0, 0, 0.5)", "conduction_bottom_at": "zone-boundary point k = (0, 0, 0.5)", "valence_spin_splitting_meV": 0, "valence_spin_splitting_coefficient_α_eV_Å": 0, "conduction_spin_splitting_meV": 0, "conduction_spin_splitting_coefficient_α_eV_Å": 0}, "ground_state": {"method": "r²SCAN", "program": "dft", "energy_above_hull_meV_per_atom": 3, "magnetic_order": "none"}, "notes_on_the_results": {"notes": ["Without the coupling, neither edge is a threefold level that lies clear of the other bands, so no split-off energy is given.", "The remaining notes are on the crystal's structure and ground state.", "At its size, the gap in r²SCAN is typically 20 to 40% too narrow, by our tests, and can be under half the real one."]}, "run_times": {"this_property": ["r²SCAN+SOC single point with band energies (26 atoms, 24 k-points, with a search for the band edges over many further k-points): 35 s on 16 vCPUs (AMD EPYC)."]}}